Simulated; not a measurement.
{"formula": "CsPdH2", "space_group": "Cmcm", "property": "electric field gradients and quadrupole couplings", "method": {"name": "r²SCAN", "program": "our DFT code", "known_error": "In our tests on 74 crystals, 83 quadrupole couplings of various elements lay typically 10% from the measured ones, and within 25% four times in five, though small ones can be far off."}, "notes": ["The gradients are for atoms at rest. Vzz is the tensor's principal value of largest size. A coupling is the size of eQVzz/h, for the isotope's tabulated quadrupole moment Q (Stone, IAEA, INDC(NDS)-0833, 2021).", "The gradient at Pd is what is left of large parts that cancel. In our repeats of gradients over 0.3 × 10²¹ V/m² that passed our other checks, our DFT code's and VASP's sizes differed by over a quarter at 3 of 36 sites of Pd and 12 of 55 of Pt.", "Our tests had no ²H."], "caution": "Some of these results are doubtful; see the notes after them.", "values": {"sites": {"Cs": {"Vzz_1e21_V_per_m2": 7.26, "asymmetry": 0.89, "Vzz_axis": "along c", "isotope": "133Cs", "quadrupole_coupling_size_MHz": 0.602, "highest_NQR_line_MHz": 0.118}, "Pd": {"Vzz_1e21_V_per_m2": 18.0, "asymmetry": 0.67, "isotope": "105Pd", "quadrupole_coupling_size_MHz": 288, "highest_NQR_line_MHz": 80.4}, "H": {"Vzz_1e21_V_per_m2": -0.52, "asymmetry": 0.4, "isotope": "2H", "quadrupole_coupling_size_MHz": 0.036, "highest_NQR_line_MHz": 0.03}}}, "structure": {"cell": {"a": 5.743, "b": 11.393, "c": 5.45}, "sites": [["Cs", "4c", 0, 0.1521, 0.25], ["Pd", "4c", 0, 0.4937, 0.25], ["H", "8f", 0, 0.4014, 0.5044]], "relaxed_in": "r²SCAN", "starting_structure": "a calculated one from the Alexandria database"}, "ground_state": {"method": "r²SCAN", "program": "our DFT code", "energy_above_hull_meV_per_atom": 0, "magnetic_order": "none"}, "notes_on_the_results": {"notes": ["At Pd and H, a coarser mesh of k-points may change the gradient by up to a quarter, or by 0.04 × 10²¹ V/m² where it is small.", "Where the asymmetry is near 1, Vzz's sign and axis say little."]}, "run_times": {"this_property": ["Our DFT code, r²SCAN single point with electric field gradients, 2 runs (8 atoms): 7 s (2,200 k-points) and 9 s (1,024 k-points) on 16 vCPUs."]}}